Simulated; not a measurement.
{"formula": "MgAu6Zn6", "space_group": "P6/mmm", "property": "Bader charges", "method": {"name": "r²SCAN, with Bader's analysis of the density", "program": "our DFT code", "known_error": "In our tests on over 100 crystals, our DFT code's and VASP's mean charges of an element differed by 0.01 e in the median, and by about 0.3 e at most, in perchlorates, where our DFT code's match a calculation with all the electrons."}, "notes": ["Sites are numbered by element in the order of the structure's list, and are given only where an element's atoms differ by 0.05 e or more.", "A Bader charge is not an oxidation state: in a salt it's usually smaller, and in an alloy it also counts how the atoms share the space.", "Our own script averages the atoms' charges, and gives any maximum of the density on a bond between two like atoms of a non-metal or metalloid to those atoms.", "Electrons between the atoms, as in an electride, count as an atom's unless the density has a maximum there.", "The values leave out spin–orbit coupling."], "values": {"mean_charges_e": {"Mg": 1.65, "Au": -0.71, "Zn": 0.44}, "charges_of_unlike_sites_e": {"Au1": -1.03, "Au2": -0.43, "Au3": -0.68}, "mean_basin_volumes_Å3": {"Mg": 6.5, "Au": 22.4, "Zn": 11.7}}, "structure": {"cell": {"a": 5.242, "c": 8.875}, "sites": [["Mg", "1a", 0, 0, 0], ["Au", "2c", "1/3", "2/3", 0], ["Au", "2d", "1/3", "2/3", 0.5], ["Au", "2e", 0, 0, 0.3328], ["Zn", "6i", 0.5, 0, 0.2485]], "relaxed_in": "r²SCAN", "starting_structure": "a calculated one from the Alexandria database"}, "ground_state": {"method": "r²SCAN", "program": "our DFT code", "energy_above_hull_meV_per_atom": 27, "magnetic_order": "none"}, "run_times": {"this_property": ["Our DFT code, r²SCAN single point with Bader charges (13 atoms, 600 k-points): 53 s on 4 vCPUs (Intel Xeon)."]}}